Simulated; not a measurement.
{"formula": "CsGeI3", "space_group": "R3m", "property": "the gap and the moments in a hybrid functional", "method": {"name": "a hybrid functional, starting from the crystal as relaxed in r²SCAN+rVV10", "program": "dft", "settings": {"hybrid": "B3LYP"}, "run_in": "B3LYP", "as_run": ["The DFT code calculated the crystal as relaxed in r²SCAN+rVV10, with no atom moved, in B3LYP, which has 20% exact exchange at every range, with parameters fitted to molecules."], "in_general": "Bands and any moments are made self-consistent in the hybrid from the ground state's magnetic order, with atoms held and without spin–orbit coupling. The less a crystal screens, the more exact exchange it needs. In our tests against 125 nonmagnetic solids' measured gaps, HSE06 was mostly nearer where PBE0 gave under 5 eV, which averaged 0.5 too wide. PBE0 was nearer above. Beyond 6.5 eV both fell short. The DFT code gives the levels and the moments, and our own scripts find the band edges among them.", "caveats": ["Spin–orbit coupling, which is left out, may narrow this gap. In our tests on 207 iodides, pooled over methods from PBE and r²SCAN to hybrids and G₀W₀, it took 0.2 eV off the gap in the median, and up to 0.5."]}, "notes": ["The DFT code calculated the crystal as relaxed in r²SCAN+rVV10, with no atom moved, in B3LYP, which has 20% exact exchange at every range, with parameters fitted to molecules."], "values": {"band_gap_by_B3LYP_in_eV": 1.56}, "structure": {"cell": {"a": 8.322, "c": 10.51}, "sites": [["Cs", "3a", 0, 0, 0], ["Ge", "3a", 0, 0, 0.4682], ["I", "9b", 0.1657, 0.8343, 0.3367]], "relaxed_in": "r²SCAN+rVV10", "starting_structure": "a measured one from the Crystallography Open Database"}, "notes_on_the_results": {"notes": ["Band gap (B3LYP): 1.56 eV, direct, at the zone-boundary point k = (0, 0, 1.5). Spin–orbit coupling, which is left out, may narrow this gap. In our tests on 207 iodides, pooled over methods from PBE and r²SCAN to hybrids and G₀W₀, it took 0.2 eV off the gap in the median, and up to 0.5. r²SCAN+rVV10's own gap is 0.83 eV, and direct. Here k is in the reciprocal axes of the conventional cell."]}, "run_times": {"this_calculation": ["B3LYP single point (5 atoms, 80 k-points): 31 s on 16 vCPUs (Intel Xeon).", "B3LYP single point with band energies (5 atoms, 80 k-points, bands at 1 k-point): 44 s on 16 vCPUs (Intel Xeon).", "Together these used 20 vCPU-minutes."]}}